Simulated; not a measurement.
{"formula": "Ca2AgZn4Al3", "space_group": "P-4m2", "property": "relaxed structure and formation energy", "method": {"name": "r²SCAN", "program": "dft", "known_error": "On alloys and other crystals with few anions or none in our tests, it missed measured formation enthalpies by 0.05 eV per atom and volumes by 1.5% on average. Its competing phases and elements may have used any of our builds. Put on one zero, their energies agreed within 0.13 meV per atom in nine of ten, but about one magnetic run in fifty ended in another state."}, "notes": ["A learned potential took the relaxation's first steps, and DFT finished it. No distortion of lower symmetry was looked for, except any that an order of spins or orbitals brings, so the crystal may be unstable against one.", "The hull is built from a list of measured and predicted phases of these elements, in the same method. Most of those were relaxed by a learned potential and then loosely by DFT, which in a few left the potential's cell as it was.", "In our tests the cohesive energies of 22 transition metals missed by 0.4 eV per atom on average, and a compound carries its elements' errors in proportion.", "The states at the Fermi level are averaged over about 0.1 eV.", "A label such as Zn1 counts that element's sites, in the structure's order.", "The formation energy is relative to fcc Ca, fcc Ag, hcp Zn and fcc Al.", "Our list of phases has no other structure of this formula, so none was compared."], "structure": {"cell": {"a": 4.207, "c": 11.038}, "sites": [["Ca", "2g", 0, 0.5, 0.2512], ["Ag", "1a", 0, 0, 0], ["Zn", "1c", 0.5, 0.5, 0.5], ["Zn", "1d", 0, 0, 0.5], ["Zn", "2g", 0, 0.5, 0.859], ["Al", "1b", 0.5, 0.5, 0], ["Al", "2g", 0, 0.5, 0.6327]], "relaxed_in": "r²SCAN", "before_relaxation": {"source": "a calculated one from the Alexandria database", "space_group": "P-4m2", "cell": {"a": 4.277, "c": 10.971}, "sites": [["Ca", "2g", 0, 0.5, 0.254], ["Ag", "1a", 0, 0, 0], ["Zn", "1c", 0.5, 0.5, 0.5], ["Zn", "1d", 0, 0, 0.5], ["Zn", "2g", 0, 0.5, 0.8585], ["Al", "1b", 0.5, 0.5, 0], ["Al", "2g", 0, 0.5, 0.6311]]}}, "values": {"formation_energy_eV_per_atom": -0.246, "energy_above_hull_meV_per_atom": 69, "cohesive_energy_eV_per_atom": 2.62, "band_gap_eV": 0.0, "states_at_fermi_level_per_eV_per_atom": 0.44, "unenhanced_sommerfeld_coefficient_mJ_per_K2_per_mol_of_atoms": 1.03, "density_g_per_cm3": 4.51, "volume_Å3_per_atom": 19.53, "magnetic_order": "none", "dimensions_of_bonding": 3, "is_polar": false, "nearest_neighbours_Å": {"Zn–Al": 2.5, "Ag–Zn": 2.62, "Ca–Zn": 3.21}, "neighbours": {"Ca": "8 Zn (4 at 3.21 and 4 at 3.46 Å), 6 Al (4 at 3.24 and 2 at 3.48 Å) and 2 Ag at 3.48 Å", "Ag": "4 Zn at 2.62 Å, 4 Al at 2.97 Å and 4 Ca at 3.48 Å [distorted cuboctahedron]", "Zn1 and Zn2": "4 Al at 2.56 Å, 4 Zn at 2.97 Å and 4 Ca at 3.46 Å [distorted cuboctahedron]", "Zn3": "3 Al (1 at 2.50 and 2 at 2.62 Å), 2 Ag at 2.62 Å and 4 Ca at 3.21 Å", "Al1": "4 Zn at 2.62 Å, 4 Ag at 2.97 Å and 4 Ca at 3.48 Å [distorted cuboctahedron]", "Al2": "5 Zn (1 at 2.50 and 4 at 2.56 Å) and 4 Ca at 3.24 Å"}, "lowest_mixture_of_other_formulas": [{"formula": "CaZn2Al2", "space_group": "I4/mmm", "share_of_atoms": 0.727, "formation_energy_eV_per_atom": -0.338, "structure_is_from": "the Materials Project"}, {"formula": "CaAg2Zn3", "space_group": "P6/mmm", "share_of_atoms": 0.218, "formation_energy_eV_per_atom": -0.238, "structure_is_from": "Alexandria"}, {"formula": "Ca2Ag3Al", "space_group": "P6_3/mmc", "share_of_atoms": 0.054, "formation_energy_eV_per_atom": -0.317, "structure_is_from": "Alexandria"}], "energy_above_that_mixture_meV_per_atom": 69}, "notes_on_the_results": {"notes": ["No lower state came from starting with parallel spins."]}, "run_times": {"relaxation_and_ground_state": ["The learned potential PET-MAD, first guess at the structure, which DFT may not use (10 atoms): 12 s on 4 vCPUs (Intel Xeon).", "r²SCAN single point, 5 runs (10 atoms): from 10 s (192 k-points, spin-polarised, light settings) to 30 s (432 k-points) on 4 vCPUs, summing to 1.7 min.", "r²SCAN relaxation (10 atoms, 196 k-points, 7 steps): 44 s on 4 vCPUs (Intel Xeon).", "r²SCAN relaxation (10 atoms, 432 k-points, 8 steps): 37 s on 16 vCPUs (Intel Xeon).", "r²SCAN single point with band energies (10 atoms, 256 k-points, bands at 115 k-points): 17 s on 16 vCPUs (Intel Xeon).", "Together these used 25 vCPU-minutes."]}}